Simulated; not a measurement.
{"material": "amorphous SiO₂/largely crystalline HfO₂ with an oxide layer of 50% Li and 50% Ti", "family": "dipole layers between amorphous silica and largely crystalline hafnia", "design": {"dopant": "Li", "codopant": "Ti", "share": 50}, "added_cations_1e14_per_cm2": {"Li": 3.63, "Ti": 3.63}, "method": "Learned potentials made this structure. NEP89 quenched the two films, and PET-MAD relaxed them, and then, with every mass set to 25 u, melted the middle of the stack at 5000 K, held it at 3200 K for 4.5 ps, cooled it to 1400 K in 9 ps and then to 100 K, and relaxed it. r²SCAN at 500 eV (PAW, Γ point, dipole correction) then relaxed it for up to 12 steps, towards 0.12 eV/Å. Atoms tagged 0 stayed where the potentials put them, and those tagged 2 moved as one body. The undoped stacks' and crystalline oxides' values were calculated beforehand in the DFT code, with the same PAW files. A threshold shift is the vacuum step of a blank, which is the same stack with a layer of HfO₂, less this stack's.", "check_against_measurements": "This method missed its check: for six elements, differences between mean shifts were 0.32 V off, where 0.25 was allowed and predicting no change gives 0.44. That supports a large change's direction, and not its size. The other quantities are unchecked. No measured shift was compared for Li. Measured with Ti alone, in other stacks: about +0.25 V for 1 nm of its oxide (Maeng et al., Applied Physics Letters 96, 082905, 2010).", "limits": "There is no silicon channel, gate metal or fixed charge, and the layer was put at the interface by hand. The potentials have no explicit long-range electrostatics. PET-MAD's energies favour large dipoles more than r²SCAN's do, so it probably exaggerates differences between layers. The slab's free faces can set its gap. The melt's height is fixed by an assumed volume for each oxide, which the added thickness mostly repeats.", "note": "This is one small glass. Its step scatters from glass to glass by 0.6 to 1.2 V, depending on the layer, so only the mean of many is a prediction. A state's shares are as the DFT code divides it among the atoms, and another division would give other shares.", "zero_of_the_shifts": "The blank only adds HfO₂ to HfO₂, which should shift nothing, yet its vacuum step lies 0.26 ± 0.05 V from that of the stack with no layer, for an unknown cause. So the zero of these shifts is unsure by about that much, and those from the blank were mostly more negative than the measured ones.", "threshold_shift_of_all_cells_V": {"mean": -0.652, "standard_error": 0.075, "cells": 128, "mean_from_the_stack_with_no_layer": -0.387}, "r2SCAN": {"vacuum_step_hafnia_less_silica_eV": -0.878, "slab_gap_eV": 3.782, "highest_filled_state_shares": {"Si": 0.0, "O": 0.95, "Hf": 0.04, "Ti": 0.0, "Li": 0.0}, "lowest_empty_state_shares": {"Si": 0.0, "O": 0.46, "Hf": 0.53, "Ti": 0.01, "Li": 0.0}, "threshold_shift_V": -0.495, "largest_force_left_eV_per_angstrom": 0.081, "dopants": {"Li": {"effective_coordination_number": 2.85, "oxygen_bond_angstrom": 1.96, "share_of_its_oxygens_on_Si": 0.55, "share_of_its_oxygens_on_Hf": 0.64}, "Ti": {"effective_coordination_number": 4.13, "oxygen_bond_angstrom": 1.861, "share_of_its_oxygens_on_Si": 0.38, "share_of_its_oxygens_on_Hf": 0.56}}, "Si_O_Si_bridges": 39, "oxygens_on_one_Si": 18, "O_O_bonds": 0}, "structure_from_the_learned_potentials": {"cell_angstrom": [10.5, 10.5, 28.0], "elements": "Si Si Si O Si O Si O O O O Si Si Si Si O O Si O Si Si O O Si O Si O O Si O O Si O Si O Si Si O Si Si Si O O O O O O O O Si O O O O Si O O O O O O O O O O O O O O O O O O Hf Hf O O O O O O O O O Hf O O O O O O O O Hf O O O Hf O Hf O O Hf O Hf Hf Hf O O O Hf O O Hf Hf O O Hf O O Hf Hf O O O Hf Hf O O Hf Hf O Hf O O O O Hf Hf O O Hf O O O O Ti O Li O Li Ti O Ti O Li O O Ti Li O O", "tags": "101111000111011101011101101001101000010001110000010101001001000001010111211112112111222122212111221211221122222222112222112121111211212112121221111111111111111111", "positions_angstrom": [[8.695, 8.467, 11.908], [4.583, 10.281, 6.046], [4.466, 6.282, 10.55], [0.589, 0.866, 10.763], [2.238, 1.113, 16.118], [8.256, 3.874, 9.995], [7.96, 3.932, 8.432], [3.571, 0.845, 5.288], [2.392, 4.998, 7.55], [8.704, 1.646, 15.253], [5.724, 6.753, 9.61], [2.357, 9.439, 13.001], [2.43, 1.911, 5.805], [9.66, 0.502, 15.861], [2.322, 1.918, 13.421], [0.749, 9.233, 9.235], [4.439, 0.126, 7.649], [0.933, 4.296, 14.439], [9.932, 1.533, 7.304], [7.977, 3.377, 11.531], [9.522, 0.851, 11.148], [4.278, 7.105, 11.894], [4.771, 2.489, 8.827], [1.614, 10.222, 10.223], [1.083, 2.936, 13.559], [3.667, 1.329, 8.451], [3.176, 6.333, 9.578], [2.744, 3.464, 5.377], [8.448, 7.494, 6.603], [2.284, 4.544, 18.076], [0.638, 1.174, 16.094], [3.612, 7.319, 6.333], [8.989, 7.005, 15.778], [7.721, 10.218, 5.864], [0.664, 5.128, 5.684], [2.115, 6.365, 8.382], [6.062, 6.389, 8.072], [9.068, 2.214, 11.87], [2.249, 4.91, 5.925], [8.604, 1.15, 8.158], [9.87, 1.815, 5.701], [2.862, 0.55, 9.617], [2.224, 9.28, 11.38], [3.965, 9.534, 13.427], [9.361, 3.34, 5.363], [0.924, 1.578, 5.236], [7.606, 2.42, 7.973], [9.434, 7.773, 7.881], [8.337, 8.736, 5.562], [10.299, 7.894, 9.23], [4.711, 6.505, 7.211], [1.724, 0.42, 13.292], [7.852, 10.403, 7.477], [9.177, 10.031, 11.994], [9.651, 4.77, 6.107], [9.295, 4.494, 7.679], [0.706, 6.541, 9.122], [6.132, 10.405, 5.519], [3.072, 6.178, 5.277], [7.344, 4.349, 15.203], [4.128, 8.732, 5.747], [7.008, 7.414, 7.297], [8.808, 6.131, 5.772], [6.715, 4.896, 8.061], [2.352, 7.602, 7.343], [9.356, 7.866, 10.528], [8.712, 0.802, 5.121], [7.078, 8.455, 11.805], [2.51, 1.845, 7.432], [8.704, 0.819, 9.717], [4.574, 4.677, 10.801], [7.992, 4.645, 12.459], [8.756, 1.724, 22.805], [8.966, 6.907, 18.663], [4.136, 3.54, 18.129], [2.283, 5.16, 14.384], [8.885, 3.272, 17.556], [8.726, 3.475, 20.851], [0.774, 4.116, 16.071], [4.233, 4.512, 16.317], [1.072, 8.71, 22.879], [4.106, 6.83, 14.861], [7.444, 1.445, 19.207], [10.175, 5.242, 19.069], [4.881, 5.212, 21.335], [8.76, 8.717, 22.815], [8.724, 10.464, 20.859], [5.331, 9.855, 16.906], [6.001, 3.466, 21.039], [3.511, 1.717, 22.817], [8.729, 6.974, 20.85], [3.459, 2.301, 12.352], [0.756, 6.969, 21.05], [0.387, 3.637, 18.016], [3.706, 7.022, 17.536], [7.456, 5.587, 18.901], [3.512, 8.708, 22.805], [7.47, 6.966, 22.432], [5.979, 1.788, 15.171], [10.136, 5.221, 21.337], [2.97, 10.17, 15.997], [6.49, 2.658, 11.504], [7.465, 3.47, 22.431], [3.477, 6.946, 20.857], [3.691, 8.977, 17.648], [4.99, 0.089, 15.135], [10.136, 8.716, 21.348], [3.471, 10.469, 20.861], [3.472, 3.457, 20.852], [3.51, 5.204, 22.811], [10.137, 1.718, 21.344], [1.07, 1.718, 22.874], [1.067, 5.218, 22.869], [7.468, 10.468, 22.439], [8.1, 10.081, 18.869], [4.907, 5.054, 19.207], [0.749, 3.468, 21.053], [2.221, 10.464, 22.449], [6.321, 8.714, 22.863], [0.75, 10.465, 21.065], [7.524, 3.398, 18.964], [2.532, 5.782, 16.357], [6.315, 5.217, 22.861], [6.151, 3.155, 17.527], [8.757, 5.225, 22.802], [5.721, 6.793, 18.475], [2.337, 0.986, 19.315], [1.124, 7.238, 16.18], [4.268, 1.771, 19.257], [2.22, 6.96, 22.442], [8.382, 5.75, 14.09], [6.357, 9.355, 14.488], [4.88, 1.718, 21.341], [7.369, 8.198, 18.386], [6.318, 1.723, 22.864], [2.62, 1.96, 17.455], [6.168, 6.522, 16.591], [4.888, 8.712, 21.339], [5.621, 8.138, 13.091], [5.996, 10.467, 21.055], [2.127, 9.807, 18.501], [2.22, 3.464, 22.44], [6.002, 6.962, 21.041], [0.505, 1.919, 19.174], [9.959, 9.612, 15.079], [6.547, 6.63, 13.945], [4.904, 3.463, 12.177], [8.992, 0.057, 17.261], [7.179, 8.055, 15.846], [10.26, 5.201, 13.893], [2.824, 6.658, 13.418], [7.321, 2.722, 15.94], [4.888, 8.59, 19.233], [5.341, 5.598, 15.176], [1.555, 8.224, 13.678], [3.983, 4.102, 8.973], [3.051, 1.877, 14.906], [5.074, 4.36, 13.603], [10.465, 7.889, 14.914], [6.252, 1.947, 9.696], [9.187, 7.596, 13.193], [9.722, 8.707, 19.253]]}, "structure_after_r2SCAN": {"cell_angstrom": [10.5, 10.5, 28.0], "elements": "Si Si Si O Si O Si O O O O Si Si Si Si O O Si O Si Si O O Si O Si O O Si O O Si O Si O Si Si O Si Si Si O O O O O O O O Si O O O O Si O O O O O O O O O O O O O O O O O O Hf Hf O O O O O O O O O Hf O O O O O O O O Hf O O O Hf O Hf O O Hf O Hf Hf Hf O O O Hf O O Hf Hf O O Hf O O Hf Hf O O O Hf Hf O O Hf Hf O Hf O O O O Hf Hf O O Hf O O O O Ti O Li O Li Ti O Ti O Li O O Ti Li O O", "tags": "101111000111011101011101101001101000010001110000010101001001000001010111211112112111222122212111221211221122222222112222112121111211212112121221111111111111111111", "positions_angstrom": [[8.743, 8.47, 11.914], [4.583, 10.281, 6.046], [4.484, 6.336, 10.556], [0.624, 0.852, 10.762], [2.526, 1.212, 16.2], [8.282, 3.897, 9.992], [7.96, 3.932, 8.432], [3.571, 0.845, 5.288], [2.392, 4.998, 7.55], [8.965, 1.722, 15.342], [5.728, 6.792, 9.598], [2.507, 9.54, 13.032], [2.43, 1.911, 5.805], [9.952, 0.587, 15.926], [2.494, 2.014, 13.492], [0.803, 9.204, 9.253], [4.439, 0.126, 7.649], [1.234, 4.449, 14.555], [9.932, 1.533, 7.304], [8.107, 3.42, 11.546], [9.559, 0.846, 11.138], [4.339, 7.172, 11.9], [4.771, 2.489, 8.827], [1.651, 10.209, 10.239], [1.3, 3.086, 13.67], [3.667, 1.329, 8.451], [3.176, 6.325, 9.593], [2.744, 3.464, 5.377], [8.448, 7.494, 6.603], [2.643, 4.655, 18.185], [0.927, 1.265, 16.161], [3.612, 7.319, 6.333], [9.245, 7.105, 15.78], [7.721, 10.218, 5.864], [0.664, 5.128, 5.684], [2.115, 6.365, 8.382], [6.062, 6.389, 8.072], [9.158, 2.223, 11.861], [2.249, 4.91, 5.925], [8.604, 1.15, 8.158], [9.87, 1.815, 5.701], [2.882, 0.546, 9.621], [2.28, 9.325, 11.428], [4.116, 9.638, 13.426], [9.361, 3.34, 5.363], [0.924, 1.578, 5.236], [7.606, 2.42, 7.973], [9.434, 7.773, 7.881], [8.337, 8.736, 5.562], [10.316, 7.89, 9.224], [4.711, 6.505, 7.211], [1.879, 0.528, 13.327], [7.852, 10.403, 7.477], [9.187, 10.046, 11.992], [9.651, 4.77, 6.107], [9.295, 4.494, 7.679], [0.703, 6.524, 9.113], [6.132, 10.405, 5.519], [3.072, 6.178, 5.277], [7.616, 4.446, 15.245], [4.128, 8.732, 5.747], [7.008, 7.414, 7.297], [8.808, 6.131, 5.772], [6.715, 4.896, 8.061], [2.352, 7.602, 7.343], [9.386, 7.874, 10.524], [8.712, 0.802, 5.121], [7.133, 8.391, 11.833], [2.51, 1.845, 7.432], [8.736, 0.826, 9.713], [4.637, 4.738, 10.847], [8.301, 4.67, 12.484], [9.179, 1.843, 22.871], [9.365, 7.022, 18.765], [4.489, 3.664, 18.215], [2.616, 5.267, 14.515], [9.283, 3.389, 17.67], [9.149, 3.594, 20.916], [1.093, 4.241, 16.184], [4.569, 4.661, 16.404], [1.494, 8.829, 22.944], [4.478, 7.01, 14.796], [7.821, 1.557, 19.296], [10.574, 5.365, 19.157], [5.303, 5.332, 21.4], [9.182, 8.836, 22.88], [9.146, 10.583, 20.924], [5.673, 9.93, 16.866], [6.423, 3.585, 21.104], [3.933, 1.836, 22.882], [9.152, 7.094, 20.915], [3.6, 2.407, 12.394], [1.179, 7.088, 21.115], [0.746, 3.722, 18.126], [4.044, 7.14, 17.567], [7.842, 5.704, 18.958], [3.934, 8.827, 22.871], [7.893, 7.085, 22.497], [6.214, 1.895, 15.182], [10.559, 5.34, 21.402], [3.272, 10.276, 16.087], [6.595, 2.758, 11.577], [7.887, 3.589, 22.497], [3.9, 7.065, 20.922], [4.076, 9.083, 17.71], [5.23, 0.178, 15.121], [10.559, 8.835, 21.413], [3.893, 10.588, 20.926], [3.894, 3.576, 20.917], [3.932, 5.323, 22.877], [10.56, 1.837, 21.409], [1.492, 1.838, 22.939], [1.49, 5.338, 22.934], [7.89, 10.587, 22.505], [8.472, 10.185, 18.965], [5.307, 5.164, 19.266], [1.171, 3.587, 21.118], [2.644, 10.583, 22.514], [6.744, 8.833, 22.928], [1.172, 10.585, 21.131], [7.897, 3.504, 19.027], [2.826, 5.883, 16.489], [6.738, 5.336, 22.926], [6.515, 3.249, 17.584], [9.18, 5.344, 22.867], [6.124, 6.907, 18.523], [2.708, 1.077, 19.398], [1.388, 7.313, 16.288], [4.636, 1.881, 19.3], [2.642, 7.079, 22.507], [8.66, 5.827, 14.075], [6.538, 9.44, 14.417], [5.302, 1.837, 21.406], [7.758, 8.301, 18.475], [6.74, 1.842, 22.93], [2.917, 2.074, 17.525], [6.495, 6.668, 16.629], [5.31, 8.831, 21.404], [5.7, 8.122, 13.178], [6.418, 10.586, 21.12], [2.517, 9.907, 18.592], [2.643, 3.583, 22.505], [6.425, 7.082, 21.106], [0.864, 2.005, 19.28], [10.215, 9.694, 15.142], [6.84, 6.69, 13.974], [5.034, 3.578, 12.249], [9.324, 0.159, 17.347], [7.478, 8.213, 15.826], [10.61, 5.435, 14.026], [3.002, 6.764, 13.468], [7.553, 2.804, 15.961], [5.284, 8.71, 19.28], [5.666, 5.726, 15.225], [1.771, 8.309, 13.759], [3.948, 4.077, 9.116], [3.285, 1.955, 14.943], [5.301, 4.478, 13.655], [10.724, 7.943, 15.002], [6.231, 2.016, 9.779], [9.344, 7.647, 13.179], [10.12, 8.829, 19.328]]}, "run_times": ["melt and quench of 2 cells with the learned potential PET-MAD, 64 runs (162 atoms): 2,114 to 5,623 s each on 4 vCPUs (AMD EPYC, Intel Xeon).", "r²SCAN relaxation, 128 runs (162 atoms): 72 to 1,006 s each on 16 vCPUs (AMD EPYC, Intel Xeon).", "HSE06 single point, 4 runs (162 atoms): 407 to 1,090 s each on 16 vCPUs (AMD EPYC, Intel Xeon)."]}